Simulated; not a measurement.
{"formula": "Cu3Mg2SbO6", "space_group": "R-3c", "property": "band gap", "method": {"name": "HSE06, without phonons or spin–orbit coupling, but for the values that name the coupling", "program": "dft", "known_error": "In our tests on 80 compounds of Cu or Ag, HSE06 missed the measured gap by 0.35 eV on average, and was usually too narrow."}, "notes": ["The change that spin–orbit coupling makes to the gap is from HSE06 made self-consistent with it."], "values": {"band_gap_eV": 2.5, "gap_type": "direct", "valence_top_at": "Γ", "conduction_bottom_at": "Γ", "least_direct_gap_eV": 2.5, "band_gap_with_spin_orbit_eV": 2.5, "least_direct_gap_with_spin_orbit_eV": 2.5}, "structure": {"cell": {"a": 5.351, "c": 34.383}, "sites": [["Cu", "18e", 0.3482, 0, 0.25], ["Mg", "12c", 0, 0, 0.1671], ["Sb", "6b", 0, 0, 0], ["O", "36f", 0.0012, 0.3203, 0.5299]], "relaxed_in": "r²SCAN", "starting_structure": "a calculated one from the Open Quantum Materials Database"}, "ground_state": {"method": "r²SCAN", "program": "dft", "energy_above_hull_meV_per_atom": 0, "band_gap_eV": 1.43, "band_gap_with_spin_orbit_eV": 1.43, "magnetic_order": "none"}, "run_times": {"this_property": ["HSE06 single point, 2 runs (24 atoms): 13 s (16 k-points) and 28 s (50 k-points) on 16 vCPUs (AMD EPYC).", "HSE06+SOC single point (24 atoms, 16 k-points): 66 s on 16 vCPUs (AMD EPYC).", "Together these used 29 vCPU-minutes."]}}